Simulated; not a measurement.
{"property": "capture of carriers at a defect's level", "host": "monoclinic HfO₂", "formula": "HfO2", "space_group": "P2_1/c", "defect": "Al on a site of Hf next to Ti on a site of Hf", "symbol": "Al_Hf–Ti_Hf", "level": "(0/-1)", "series": ["Capture at the levels of Al_Hf–Ti_Hf in monoclinic HfO₂", "Capture at the (0/-1) level of Al_Hf in monoclinic HfO₂, alone and with a neighbouring defect", "Capture at the (0/-1) level of Ti_Hf in monoclinic HfO₂, alone and with a neighbouring defect"], "method": "Every value is calculated by DFT, and not measured, in our plane-wave PAW DFT code. Each is under its method's name: the screened hybrid HSE06; DD-r²SCAN, which is r²SCAN with a share of 1/ε∞ = 0.22 of unscreened exact exchange; the middle-range hybrid HISS; or plain r²SCAN, whose gap is too narrow. The cell has 144 sites, on r²SCAN's lattice, with one mean-value k-point and smooth cutoffs centred on 510 eV (HSE06 and HISS) and 540 eV (DD-r²SCAN and r²SCAN). Each charge's start came from a search of many sites, shapes and spins in r²SCAN and HSE06, on an earlier build. HSE06 relaxed those starts. To find two states that a downhill path joins, one charge's structure is then given the other charge and relaxed. Each method relaxed both states at those spins, and followed each along the line through the minima, with closed shells kept unpolarised. Lower electronic states were searched for at both minima's structures, and not at the other points. The points take a looser SCF tolerance than the default, which moved a test's energy by under 0.2 meV. Where the carrier leaves its orbital on the defect, the difference of the two curves is extended as a straight line. Levels have Kumagai and Oba's correction (Phys. Rev. B 89, 195205), and count from that method's own band edges. The ions beyond the cell are added, as a second vibration that a point charge displaces, to the relaxation energies, Huang–Rhys factors, light, barriers and cross-sections. Cross-sections follow Alkauskas, Yan and Van de Walle (Phys. Rev. B 90, 075202), on each method's anharmonic curves. All take HSE06's electron–phonon coupling with the bands within 26 meV of the edge, uncorrected for the cell's charge, and a point charge's Sommerfeld factor at HSE06's harmonic mean mass. That analysis is by our own code. There is no spin–orbit coupling, dispersion term, vibrational entropy or narrowing of the gap by vibrations.", "lab_check": {"result": "This kind missed most of the marks that were set before it was compared with measurements. Only its levels passed. The figures are HSE06's, mostly for Si, Ge and GaN, and no gate oxide or silicon nitride was checked.", "levels": "Passed in HSE06 and DD-r²SCAN, and missed in the other two. 55 of 57 were found, and missed by 0.13 eV on average (10% of the gap), and by up to 0.67. DD-r²SCAN's missed by 0.13, HISS's by 0.18 and r²SCAN's by 0.28. Differences within a host missed by 0.14 eV, which is 90% of their mean size, though those over 0.2 eV had the right sign in 93% of pairs. The only three in oxides (Ga₂O₃ and ZnO) were all about 0.4 eV too shallow (34 to 71% of their depth). HSE06's gaps of GaN and AlN are 8% too narrow, and the other hybrids' 5 to 16% too wide. Oxides' gaps may be further off.", "relaxation_energies": "Missed. 20 were too large by 0.17 eV on average (53% of the measured mean), as an offset and not a factor, and the other hybrids' were larger still. In GaN about 0.07 eV of that comes from how the measured ones are defined. Changes within a host were good to 28%, and those over 0.1 eV had the right sign in 96% of pairs. Ten phonon energies were 37% too low, largely as they leave out the ions beyond the cell.", "light": "Missed. All 16 energies were too low, by 0.45 eV on average (17%; DD-r²SCAN's missed by 12% and HISS's by 11%) and by up to 1.3 in ZnO, though changes over 0.2 eV within a host all had the right sign. Ten widths in GaN were within 11% on average, but their order was unreliable.", "cross_sections": "Missed badly. 30 of 44 got a value. The 16 that release under three times their relaxation energy were off by a median factor of 10, and by up to 10⁵. The other 14 were off by a median factor of about 6,000, and by up to 10¹⁰ or more, nearly all too low, as were all 7 at attractive centres.", "barriers": "Missed. The cross-sections' own had a value for only 11, which missed by 0.02 eV on average, or as much as their size. Of the 16 classical barriers on the curves, 8 were under 0.1 eV, and the rest were 0.12 to 2.3 eV. So a high barrier or a small cross-section here doesn't show that the real capture is slow."}, "known_error": "A random sample, of 69 levels of 25 defects, was repeated in HSE06 in a cell about twice as large, at one k-point. In gaps over 2 eV the levels moved by 0.3% of the gap on average, the relaxation energies by 1.5% of their mean and the barriers by 5% of theirs. In narrower gaps those were 1.3%, 7% and 27%, the last mostly in a few cases. Cross-sections typically moved under twofold, but at worst by over 10⁵ (in Ge). By the later, fuller set of those repeats, about one in nine distances between the minima, and one in seven Huang–Rhys factors, moved by 10% or more. Searching 26 crossings in all coordinates changed their barriers by about 20% of their mean, and lowered 5 by over 0.1 eV. In a small cell, VASP's HSE06 repeated 172 sums of the two relaxation energies to 0.3% of their mean in the wider gaps, and to 0.5% in the narrower. In one more it ended in another electronic state, and was 55% higher. A barrier that rests on an extended curve is rough. Searching 61 defects again, with three times the random moves, found a lower state at 7 of their 183 stable charges (4%).", "definitions": "Q is the mass-weighted distance along the straight line from the higher charge's minimum (x = 0) to the lower's (x = 1). A charge's relaxation energy is its energy at the other's structure above its own minimum. Its phonon energy is from the cell's curvature along Q about that minimum, and its Huang–Rhys factor counts the phonons in its relaxation. A barrier on the curves is the least classical energy at which the two states meet, with the carrier at its band's edge. Tunnelling or a crossing off the line can make a real activation energy far lower, and a repulsive centre's field adds to it. Marcus's is (released − λ)²/4λ, for the mean relaxation energy λ, where the two are within twofold. A capture is inverted if it releases more than the final charge's relaxation energy. Light's energies are vertical ones, between the level and that band's edge. They're given where they lie in the gap and both charges keep the carrier on the defect, and don't show that it glows. A width is at half height, for a Gaussian. It takes one vibration along the line for all those in the cell, and so is narrower than they would give wherever soft and stiff ones both take part. A cross-section is for direct capture by many phonons alone, into one final structure, and is the coefficient over √(3kT/m), with the density-of-states mass. It leaves out capture through excited or hydrogen-like states, other vibrations, Auger capture and light, so a real one can be far larger. The carrier is taken to be in its band, though many oxides trap holes by themselves. A host's atom between the sites, with an empty site beside it, has sometimes just swung aside by about 1 Å, with its bonds whole. A small v is a vacancy.", "notes_with_values_in_HSE06_unless_they_name_another_method": ["In this host HSE06 traps a hole with no defect, about 0.11 eV from its band's edge. So a defect binds one only by as much as its level is deeper than that.", "Some of these results are doubtful; see the notes after them."], "band_gap_eV": {"HSE06": 5.72, "DD-r²SCAN": 6.58, "HISS": 6.58, "r²SCAN": 4.59}, "level_above_valence_band_eV": {"HSE06": 0.91, "DD-r²SCAN": 1.43, "HISS": 1.49, "r²SCAN": 0.23}, "distance_between_the_minima_u½Å": {"HSE06": 2.99, "DD-r²SCAN": 3.09, "HISS": 3.15, "r²SCAN": 2.38}, "longest_move_of_an_atom_Å": {"HSE06": 0.2, "DD-r²SCAN": 0.21, "HISS": 0.23, "r²SCAN": 0.15}, "part_of_each_relaxation_energy_from_ions_beyond_the_cell_eV": 0.28, "states": [{"charge": 0, "net_spin_μB": 1, "structure_in_HSE06": "One Al lies 0.36 Å from a 7-fold site of Hf, with 6 O at 1.85 to 2.10 Å. One Ti lies on a 7-fold site of Hf, with 7 O at 1.89 to 2.31 Å. Those two atoms are 3.82 Å apart.", "relaxation_is_a_rough_one_from_an_extended_curve_in": "HSE06 and r²SCAN", "relaxation_energy_eV": {"HSE06": 1.15, "DD-r²SCAN": 1.24, "HISS": 1.44, "r²SCAN": 0.62}, "phonon_energy_meV": {"HSE06": 32, "DD-r²SCAN": 33, "HISS": 34, "r²SCAN": 26}, "Huang_Rhys_factor": {"HSE06": 30.0, "DD-r²SCAN": 32.0, "HISS": 37.0, "r²SCAN": 16.0}}, {"charge": -1, "net_spin_μB": 0, "structure_in_HSE06": "One Al lies on a 7-fold site of Hf, with 6 O at 1.86 to 2.13 Å. One Ti lies on a 7-fold site of Hf, with 7 O at 1.88 to 2.38 Å. Those two atoms are 3.47 Å apart.", "relaxation_energy_eV": {"HSE06": 1.44, "DD-r²SCAN": 1.52, "HISS": 1.61, "r²SCAN": 1.08}, "phonon_energy_meV": {"HSE06": 35, "DD-r²SCAN": 35, "HISS": 36, "r²SCAN": 36}, "Huang_Rhys_factor": {"HSE06": 36.0, "DD-r²SCAN": 38.0, "HISS": 40.0, "r²SCAN": 26.0}}], "electron_capture": {"reaction": "Al_Hf–Ti_Hf(0) + e⁻ → Al_Hf–Ti_Hf(-1)", "centre": "neutral", "energy_released_eV": {"HSE06": 4.81, "DD-r²SCAN": 5.15, "HISS": 5.09, "r²SCAN": 4.36}, "barrier_on_the_curves_eV": {"HSE06": "over 2.5", "DD-r²SCAN": "over 2.5", "HISS": "over 2.5"}, "Marcus's_barrier_eV": {"HSE06": 2.39, "DD-r²SCAN": "over 2.5", "HISS": 2.08, "r²SCAN": "over 2.5"}, "emitted_light_eV": {"HSE06": 3.38, "DD-r²SCAN": 3.64, "HISS": 3.48, "r²SCAN": 3.28}, "its_width_at_0_K_eV": {"HSE06": 0.57, "DD-r²SCAN": 0.58, "HISS": 0.59, "r²SCAN": 0.56}, "absorbed_light_that_frees_the_carrier_eV": {"DD-r²SCAN": 6.39, "HISS": 6.53}, "doubts_on_the_cross_section": "In HSE06 the capture releases over three times its relaxation energy, where one vibration gives far too little, and other routes usually take over.", "direct_multiphonon_cross_section_at_300_K_cm²": {"HSE06": "under 1e-24", "DD-r²SCAN": "under 1e-24", "HISS": "under 1e-24", "r²SCAN": "under 1e-24"}, "in_HSE06": {"coupling_eV_per_u½Å": 0.013, "coupling_taken_at": "Al_Hf–Ti_Hf(0)", "Sommerfeld_factor_at_300_K": 1.0}}, "hole_capture": {"reaction": "Al_Hf–Ti_Hf(-1) + h⁺ → Al_Hf–Ti_Hf(0)", "centre": "attractive", "energy_released_eV": {"HSE06": 0.91, "DD-r²SCAN": 1.43, "HISS": 1.49, "r²SCAN": 0.23}, "barrier_rests_on_an_extended_curve_in": "HSE06, DD-r²SCAN, HISS and r²SCAN", "barrier_on_the_curves_eV": {"HSE06": 0.02, "DD-r²SCAN": 0.0, "HISS": 0.0, "r²SCAN": 0.07}, "Marcus's_barrier_eV": {"HSE06": 0.03, "DD-r²SCAN": 0.0, "HISS": 0.0, "r²SCAN": 0.11}, "emitted_light_eV": {"DD-r²SCAN": 0.19}, "absorbed_light_that_frees_the_carrier_eV": {"HSE06": 2.34, "DD-r²SCAN": 2.94, "HISS": 3.1, "r²SCAN": 1.31}, "doubts_on_the_cross_section": "A value over 1.4e-14 cm² passes what s-wave scattering allows at 300 K, so it only shows that the capture is very fast.", "direct_multiphonon_cross_section_at_300_K_cm²": {"HSE06": 4.2e-13, "DD-r²SCAN": 7.2e-13, "HISS": 5.9e-13, "r²SCAN": 5.2e-14}, "its_range_among_the_hybrids_in_decades": 0.2, "in_HSE06": {"coupling_eV_per_u½Å": 0.038, "coupling_taken_at": "Al_Hf–Ti_Hf(0)", "Sommerfeld_factor_at_300_K": 15.0, "coefficient_at_300_K_cm³_per_s": 2.8e-06, "cross_section_cm²": {"150 K": 8.6e-13, "450 K": 2.7e-13}, "its_activation_energy_near_300_K_eV": -0.03}}, "agreement_between_methods": {"the_level_lies": {"in the gap's lower half": "HSE06, DD-r²SCAN, HISS and r²SCAN"}, "the_lower_barrier_on_the_curves_is": {"the hole's": "HSE06, DD-r²SCAN, HISS and r²SCAN"}, "the_electron's_capture_is": {"inverted": "HSE06, DD-r²SCAN, HISS and r²SCAN"}, "the_hole's_capture_is": {"not inverted": "HSE06 and r²SCAN", "inverted": "DD-r²SCAN and HISS"}, "range_of_λ_among_the_hybrids_as_percent_of_its_mean": 17}, "atoms_in_HSE06": {"orbital_that_takes_the_carrier": "By Löwdin's projections at x = 0.5 and one k-point, which can make like atoms differ, it has 68% on O10 (mostly p) and 6% on O2 (mostly p), and 2% on the half of the atoms that is furthest from the defect.", "bonds_and_near_distances_that_change_most_Å_from_0_to_-1": ["O10–Ti1 2.241 → 1.983", "O5–Al1 1.937 → 2.132", "O8–Ti1 1.999 → 2.190", "Hf1–O10 2.262 → 2.090", "O11–Ti1 2.200 → 2.341", "O10–Al1 2.102 → 1.977"], "columns": "atom | place at x = 0, in Å from the defect's middle | move to x = 1, in Å | moments at x = 0 and 1, in μB | Bader charges likewise", "nearest_atoms": ["Al1 | -0.18 -1.18 1.49 | 0.09 0.14 -0.10 | 0.01 0.00 | 2.59 2.59", "Ti1 | 0.18 1.18 -1.49 | 0.08 -0.09 0.14 | -0.01 0.00 | 2.42 2.42", "O1 | 1.45 -2.04 1.52 | 0.02 0.00 0.00 | 0.03 0.00 | -1.45 -1.46", "O2 | 1.33 -0.20 -2.06 | 0.02 -0.03 -0.05 | 0.04 0.00 | -1.27 -1.29", "O3 | -1.35 0.38 -0.71 | -0.04 -0.01 0.01 | 0.01 0.00 | -1.28 -1.31", "O4 | 0.54 -0.32 3.06 | 0.02 0.02 -0.01 | 0.01 0.00 | -1.43 -1.44", "O5 | -1.24 -2.49 2.44 | 0.00 0.00 -0.01 | 0.00 0.00 | -1.48 -1.45", "O6 | -0.88 -2.20 -0.07 | 0.02 0.01 -0.02 | 0.00 0.00 | -1.48 -1.48", "O7 | 1.82 2.24 -1.06 | 0.00 0.00 -0.02 | 0.00 0.00 | -1.32 -1.32", "O8 | -0.42 2.60 -2.76 | -0.01 0.01 0.00 | 0.00 0.00 | -1.36 -1.39", "O9 | -1.66 0.06 2.04 | 0.00 0.02 0.01 | 0.01 0.00 | -1.49 -1.48", "O10 | 0.85 0.35 0.48 | -0.02 0.09 -0.04 | 0.83 0.00 | -0.85 -1.39", "O11 | -0.89 0.15 -3.11 | -0.02 -0.04 -0.01 | 0.00 0.00 | -1.37 -1.37", "O12 | -0.84 2.79 -0.19 | -0.03 0.03 0.02 | 0.01 0.00 | -1.38 -1.38", "Hf1 | 2.68 1.65 0.78 | -0.13 -0.07 -0.01 | 0.01 0.00 | 2.77 2.77", "O13 | -3.22 2.37 -1.08 | -0.01 0.01 0.00 | 0.00 0.00 | -1.35 -1.35"]}, "curves_in_HSE06": {"columns": "x | Q in u½Å | the cell's energy in eV above its own minimum, of Al_Hf–Ti_Hf(0) | of Al_Hf–Ti_Hf(-1). Brackets mark a point that the curve leaves out, as one charge's electrons are changing their state there or before it, and a dash one that wasn't obtained.", "points": ["-1.42 | -4.24 | 2.627 | 6.568", "-1.07 | -3.19 | 1.419 | 4.746", "-0.72 | -2.14 | 0.614 | 3.274", "-0.36 | -1.09 | 0.153 | 2.093", "0.00 | 0.00 | 0.000 | 1.154", "0.25 | 0.75 | 0.067 | 0.665", "0.50 | 1.49 | 0.257 | 0.304", "0.75 | 2.24 | 0.523 | 0.079", "1.00 | 2.99 | (0.711) | 0.000", "1.34 | 3.99 | (0.892) | 0.157", "1.65 | 4.92 | (1.343) | 0.624", "1.95 | 5.82 | – | 1.429", "2.24 | 6.70 | – | 2.634"]}, "host_crystal": {"primitive_cell_Å": ["5.1136 0.0000 -0.0068", "0.0000 5.1816 0.0000", "-0.8647 0.0000 5.2237"], "supercell_matrix": [[-1, 2, -1], [1, 2, 1], [2, -1, -1]], "nearest_image_Å": 12.4, "means_over_directions_in_r²SCAN": {"optical_permittivity": 4.55, "static_permittivity": 17.6, "mean_longitudinal_optical_phonon_meV": 83}, "masses_of_one_band_and_valley_in_HSE06": {"electron": {"density_of_states": 1.6, "harmonic_mean": 1.3}, "hole": {"density_of_states": 3.1, "harmonic_mean": 2.7}}}, "notes_on_the_results": {"notes_with_values_in_HSE06_unless_they_name_another_method": ["The search for starts, in HSE06 or r²SCAN, met a state well under its own lowest Al_Hf–Ti_Hf(0), at this charge or another, in which the host had rearranged further or another defect had formed. That state wasn't taken as a start.", "In DD-r²SCAN and HISS the carrier changes its orbital on the defect between the minima. The curves keep to one orbital, so barriers beyond that change are less sure."]}, "run_times": ["HSE06 relaxation and search for lower electronic states in our DFT code, 3 runs (144 atoms): 29 to 43 s each on one H100.", "HSE06 in our DFT code: both charges' relaxations, the points of both curves, and the searches for lower electronic states (144 atoms): 248 s on one H100.", "HSE06 relaxation of the perfect supercell, and band edges in the primitive cell, in our DFT code (144 atoms): 19 s on one H200.", "HSE06 electron–phonon couplings with the band edges in our DFT code (144 atoms): 171 s on one H100.", "DD-r²SCAN in our DFT code: both charges' relaxations, the points of both curves, and the searches for lower electronic states (144 atoms): 314 s on one H100.", "DD-r²SCAN relaxation of the perfect supercell, and band edges in the primitive cell, in our DFT code (144 atoms): 17 s on one H200.", "HISS in our DFT code: both charges' relaxations, the points of both curves, and the searches for lower electronic states (144 atoms): 353 s on one H100.", "HISS relaxation of the perfect supercell, and band edges in the primitive cell, in our DFT code (144 atoms): 49 s on one H200.", "r²SCAN in our DFT code: both charges' relaxations, the points of both curves, and the searches for lower electronic states (144 atoms): 1,330 s on 32 vCPUs (AMD EPYC 9755).", "r²SCAN relaxation of the perfect supercell, and band edges in the primitive cell, in our DFT code (144 atoms): 20 s on 32 vCPUs (AMD EPYC)."]}